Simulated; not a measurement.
{"formula": "Mg2Pd2Pt3", "space_group": "C2/m", "property": "plasma frequency and Fermi velocity", "method": {"name": "r²SCAN", "program": "The DFT code and BoltzTraP2 26.3.1", "known_error": "In our tests on 28 metals, its plasma frequencies missed the measured ones by 13% in the median and were mostly too high, most of all in the magnets Fe and FeSn, at 1.7 and 2.6 times the measured."}, "notes": ["BoltzTraP2 interpolated the bands from 11908 irreducible k-points. The sums over the Fermi surface are at 300 K, without spin–orbit coupling. The plasma frequency is Drude's, unscreened. All electrons are taken to have one mean free path λ, which isn't calculated. Correlations that make electrons heavier are left out."], "structure": {"cell": {"a": 8.629, "b": 4.011, "c": 6.307, "beta": 99.97}, "sites": [["Mg", "4i", 0.2945, 0, 0.8437], ["Pd", "4i", 0.4192, 0, 0.2797], ["Pt", "2a", 0, 0, 0], ["Pt", "4i", 0.1382, 0, 0.4276]], "relaxed_in": "r²SCAN", "starting_structure": "a calculated one from the Alexandria database"}, "values": {"plasma_frequency_eV": 3.13, "rms_fermi_velocity_1e5_m_per_s": 2.78, "resistivity_times_mean_free_path_1e-16_ohm_m2": 17.9, "lowest_plasma_frequency_eV": 2.93, "highest_plasma_frequency_eV": 3.36, "resistivity_times_mean_free_path_along_best_axis_1e-16_ohm_m2": 16.0, "resistivity_times_mean_free_path_along_worst_axis_1e-16_ohm_m2": 19.2}, "ground_state": {"method": "r²SCAN", "program": "dft", "energy_above_hull_meV_per_atom": 51, "magnetic_order": "none"}, "notes_on_the_results": {"notes": ["The plasma frequency is 3.36 eV at 18° from the normal to the bc plane, 3.09 at 18° from c and 2.93 along b, with a root mean square of 3.13. On their own k-mesh, these sums have 0.74 states per eV and atom at the Fermi level.", "The resistivity times λ is 16.0 × 10⁻¹⁶ Ω m² at 20° from the normal to the bc plane, 18.9 along b and 19.2 at 20° from c, with a harmonic mean of 17.9."]}, "run_times": {"this_property": ["r²SCAN single point with band energies, 18 runs (7 atoms, 480 k-points): from 9 s (bands at 216 k-points) to 22 s (bands at 1,488 k-points) on 16 vCPUs (AMD EPYC), summing to 5.0 min.", "BoltzTraP2, band interpolation and Boltzmann transport, 3 runs (7 atoms, 5 bands): from 6 s (216 irreducible k-points) to 10 s (1,403 irreducible k-points) on 4 vCPUs (AMD EPYC), summing to 23 s.", "BoltzTraP2, band interpolation and Boltzmann transport, 2 runs (7 atoms, 5 bands): 46 s (4,095 irreducible k-points) and 9.7 min (11,908 irreducible k-points) on 32 vCPUs.", "Together these used 6.9 vCPU-hours."]}}